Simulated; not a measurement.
{"formula": "Cd2Pt3O8", "space_group": "R-3m", "property": "orbital make-up of the electronic states", "method": {"name": "r²SCAN, with Löwdin's projections of the states", "program": "our DFT code", "known_error": "In our tests on 61 crystals, our DFT code and VASP agreed within 0.05 eV on a centre and 1 point on a share nine times in ten, but another choice of orbitals often changes a share by 10 to 60% of itself, and typically moves a centre by 0.1 eV, or by 0.3 for an early metal's d and 0.7 for a metal's p."}, "notes": ["Our DFT code projects the states on free atoms' orbitals, made orthogonal by Löwdin's method, and our own script averages over energy, so counts and shares are approximate.", "A shell's centre is the mean energy of the middle 80% of its filled states, over all its element's atoms, and its marks are the means around their 10% and 90% points. Its count includes its share of the bonds, so a formally empty shell has one too.", "What a shell has below the lowest energy that is counted, as in the 2s bands of N, O and F, is left out, so its count can be short.", "In our tests against measurement (in arXiv:1505.05245 and arXiv:2007.11150), r²SCAN put the d states of Zn and Cd 1.6 to 3.2 eV too high.", "Energies are from the valence-band top, and states are counted down to −12 eV, or −17 for Cd 4d. A shell may have gaps between its marks, so its centre is a mean and needn't be a level. Weight in a distant band can pull a mark far out, and the centre too.", "The shares of the highest filled and the lowest empty state are means over any states that are degenerate with them. Those within 0.3 eV can differ, since a flatter band nearby can outweigh that state.", "The rest of the states lies in shells that aren't named, such as most elements' outer s, or in no orbital, as between the atoms. Most metals' empty p shells aren't projected on, so their neighbours' counts and shares take in part of that weight.", "These states are calculated without spin–orbit coupling, which would split Pt 5d.", "The remaining notes are on the crystal's structure and ground state.", "The gap of an oxide of Zn, Cd, In or tetravalent Sn in r²SCAN is often half the real one."], "values": {"filled_shells": {"Cd 4d": {"electrons_per_atom": 9.9, "centre_eV": -6.85, "lower_mark_eV": -7.5, "upper_mark_eV": -4.9}, "Pt 5d": {"electrons_per_atom": 7.6, "centre_eV": -3.57, "lower_mark_eV": -7.0, "upper_mark_eV": -0.6}, "O 2p": {"electrons_per_atom": 5.0, "centre_eV": -3.74, "lower_mark_eV": -7.0, "upper_mark_eV": -0.8}}, "shares_within_0.3_eV_of_the_valence_band_top_percent": {"O 2p": 56, "Pt 5d": 38, "Cd 4d": 2, "the rest": 4}, "shares_within_0.3_eV_of_the_conduction_band_bottom_percent": {"Pt 5d": 50, "O 2p": 32, "the rest": 17}, "shares_of_the_highest_filled_state_percent": {"O 2p": 53, "Pt 5d": 39, "Cd 4d": 2, "the rest": 6}, "shares_of_the_lowest_empty_state_percent": {"Pt 5d": 51, "O 2p": 31, "the rest": 18}}, "structure": {"cell": {"a": 6.175, "c": 15.235}, "sites": [["Cd", "6c", 0, 0, 0.3571], ["Pt", "9d", 0.5, 0, 0.5], ["O", "6c", 0, 0, 0.1034], ["O", "18h", 0.1481, 0.8519, 0.2394]], "relaxed_in": "r²SCAN", "starting_structure": "a guess, made by putting other elements into another crystal's structure, and relaxing or resizing it with learned potentials"}, "ground_state": {"method": "r²SCAN", "program": "our DFT code", "energy_above_hull_meV_per_atom": 0, "magnetic_order": "none"}, "run_times": {"this_property": ["Our DFT code, r²SCAN single point with density of states (13 atoms, 5×5×5 k-mesh, 11×11×11 k-mesh for the density of states): 24 s on 16 vCPUs (Intel Xeon)."]}}